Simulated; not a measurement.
{"formula": "Al4GeO8", "space_group": "C2/m", "property": "infrared spectrum", "method": {"name": "r²SCAN, from the harmonic vibrations at Γ and the Born charges", "program": "dft", "known_error": "In our tests of r²SCAN on 200 measured infrared and Raman lines of 41 crystals, half of the frequencies were within 1.6% and nine in ten within 7%, soft ones worst, but no intensity was compared with a measurement."}, "notes": ["By symmetry, the optical modes are 12Ag + 6Bg, seen in Raman spectra alone; and 6Au + 12Bu, seen in infrared spectra alone.", "The lines are at their harmonic, transverse frequencies. Stability away from Γ wasn't calculated. Only some are described one by one, mostly the strongest. Intensities are areas, averaged over directions and for a mole of the formula as it's written. A relative one has the largest as 100, and is null where symmetry forbids the line. Brackets give the direction of the field that is absorbed. Only the main shares of the kinetic energy are given. A line with no motion named may still stretch bonds.", "The remaining notes are on the crystal's structure and ground state.", "The gap in r²SCAN is typically 20 to 30% too narrow, by our tests."], "caution": "Some of these results are doubtful; see the notes after them.", "structure": {"cell": {"a": 11.729, "b": 2.911, "c": 9.144, "beta": 124.61}, "sites": [["Al", "4i", 0.2395, 0, 0.6357], ["Al", "4i", 0.4622, 0, 0.2855], ["Ge", "2a", 0, 0, 0], ["O", "4i", 0.1073, 0, 0.6901], ["O", "4i", 0.165, 0, 0.2206], ["O", "4i", 0.3558, 0, 0.5402], ["O", "4i", 0.4385, 0, 0.0771]], "relaxed_in": "r²SCAN", "starting_structure": "a calculated one, made by putting other elements into a structure from the Materials Project or the Crystallography Open Database and relaxing it with the learned potential PET-OMat"}, "values": {"infrared_active_lines": 18, "strongest_line_cm-1": 661, "its_intensity_km_per_mol": 2112, "total_intensity_km_per_mol": 9880, "highest_polar_longitudinal_frequency_cm-1": 947, "lines": [{"frequency_cm-1": 174, "symmetry": "Au (∥ b)", "relative_intensity": 3, "raman_active": false, "kinetic_energy": "Ge 61%, O 21%, Al 18%"}, {"frequency_cm-1": 375, "symmetry": "Bu (⊥ b)", "relative_intensity": 22, "raman_active": false, "kinetic_energy": "O 51%, Al 36%"}, {"frequency_cm-1": 441, "symmetry": "Au (∥ b)", "relative_intensity": 89, "raman_active": false, "kinetic_energy": "O 76%", "motion": "stretches Ge–O"}, {"frequency_cm-1": 453, "symmetry": "Bu (⊥ b)", "relative_intensity": 13, "raman_active": false, "kinetic_energy": "O 61%, Al 25%"}, {"frequency_cm-1": 477, "symmetry": "Bu (⊥ b)", "relative_intensity": 80, "raman_active": false, "kinetic_energy": "O 53%, Al 42%", "motion": "stretches Al–O"}, {"frequency_cm-1": 611, "symmetry": "Au (∥ b)", "relative_intensity": 28, "raman_active": false, "kinetic_energy": "O 79%, Al 21%", "motion": "stretches Al–O"}, {"frequency_cm-1": 661, "symmetry": "Bu (⊥ b)", "relative_intensity": 100, "raman_active": false, "kinetic_energy": "O 73%, Al 26%", "motion": "stretches Al–O"}, {"frequency_cm-1": 752, "symmetry": "Bu (⊥ b)", "relative_intensity": 33, "raman_active": false, "kinetic_energy": "O 75%, Al 24%", "motion": "stretches Al–O"}, {"frequency_cm-1": 820, "symmetry": "Au (∥ b)", "relative_intensity": 42, "raman_active": false, "kinetic_energy": "O 67%, Al 33%", "motion": "stretches Al–O"}, {"frequency_cm-1": 910, "symmetry": "Ag", "relative_intensity": null, "raman_active": true, "kinetic_energy": "O 76%, Al 24%", "motion": "stretches Al–O"}], "all_absorbing_lines_cm-1": [174, 205, 266, 285, 312, 370, 375, 441, 453, 477, 497, 575, 611, 661, 752, 774, 820, 820], "their_relative_intensities": [3, 1, 0, 10, 10, 4, 22, 89, 13, 80, 7, 6, 28, 100, 33, 10, 42, 11]}, "ground_state": {"method": "r²SCAN", "program": "dft", "energy_above_hull_meV_per_atom": 15, "magnetic_order": "none"}, "notes_on_the_results": {"notes": ["The second strongest line, at 441 cm⁻¹, is 89% as strong as the strongest, so a small error could make them change places.", "The Born charges, as means over directions and each element's atoms, are 2.89 for Al, 3.80 for Ge and −1.92 for O."]}, "run_times": {"this_property": ["r²SCAN DFPT Γ-point phonons, permittivity and Born charges with their ground state (13 atoms, 80 k-points, 160-point k-mesh for the field's response in a reduced basis): 8.4 min on 16 vCPUs (AMD EPYC)."]}}